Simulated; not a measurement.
{"material": "GaN with Gd on 33.3% of the cation sites, as a (0001) film at -2% biaxial strain", "wanted": "its permittivity, stiffness and piezoelectric constants", "series": ["GaN with 16 X on cation sites, in a cell of 48 formula units, as a film at -2% strain: the element X changes", "GaN with n Gd on cation sites, in a cell of 48 formula units, as a film at -2% strain: the number n changes", "GaN with 16 Gd on cation sites, in a cell of 48 formula units, as a film: the strain changes"], "method": "Plane-wave PAW DFT in our DFT code, at 0 K, in a neutral periodic cell of 48 formula units, Ga32Gd16N48, with a smooth cutoff centred at 570 eV (510 in HSE06). Structures were searched with the learned potential PET-MAD, and relaxed on the forces of r²SCAN+rVV10. The cations are in one fixed quasi-random arrangement. The film is a bulk cell with no surfaces, whose plane is held at this strain from the same composition's stress-free wurtzite phase (positive is tensile). Its height is free. The 4f shell of Gd is held in the core. Values in r²SCAN, PBEsol and LDA are each relaxed again in that functional, on its own lattice. Gaps are between the last filled and the first empty level on four k-points that include Γ, after a search for lower electronic states, and HSE06's are on the r²SCAN+rVV10 structures. Optical permittivities and Born charges are by perturbation theory, on k-points that our DFT code refines. The ions' harmonic response, the stiffness and the Berry phases are by finite differences on a shifted 2×2×2 k-mesh.", "definitions": "Permittivities are relative and at fixed strain, stiffnesses are at fixed field, and piezoelectric constants are the proper ones. All are those of one domain, with no part from moving walls, hopping defects or a change of phase. Axis 3 is c, from a cation to the anion that it bonds along c, and the tensors are averaged about it. d33f = e33/C33 and e31f = e31 − e33·C13/C33 are a clamped film's, kt² = e33²/(e33² + ε₀·ε33·C33), and the sound speed is the longitudinal one at open circuit. Stiffnesses are the slopes of the stress in the strained state, and C13 is that of σ3. The effective polar frequency is that at which one vibration with all the Born charges' strength would give the ions' part of the permittivity. The shifts are means along axis 3, for a field or a strain along it, and linearity is tested only there. Coordinations are Hoppe's effective ones.", "known_errors": ["Mean errors of r²SCAN+rVV10 against measurements at room temperature, with marks that were set beforehand: undoped wurtzites' stiffness, 5% on 15 values (mark 10%); undoped wurtzites' piezoelectric constants, 17% on 6 values (mark 20%); undoped wurtzites' static permittivity, 8% on 5 values (mark 15%); d33 in wurtzite alloys other than AlScN, 57% on 4 values (mark 30%), which misses; their gain in d33, 37% on 6 changes with doping (mark 50%); wurtzites' optical permittivity, 12% on 11 values (mark 10%) and 37% on 5 changes with doping (mark 50%), which misses.", "For GaN alone, the sizes were off by these amounts: static permittivity +0 to +1% (2 values); stiffness −2 to +5% (5 values); optical permittivity +1% (1 value).", "Most alloys' measured values are films' or resonators', and laboratories differ by up to about half, so that error may not all be the method's. Strained films, GaN's piezoelectric constants and hosts other than AlN, GaN and ZnO weren't checked against measurements.", "Against denser k-meshes, in three alloys, the semilocal permittivities, stiffnesses and e33 moved by 0.2% at most, and the shears' e by under 2%.", "In 8 polar cells VASP, along our DFT code's patterns of shifts, differed on average by 12.6% in the ions' part of ε33, 1.2% in e33 and 0.3% in C33.", "In 12 nitride alloys, the standard deviation between two or three quasi-random arrangements was 0 to 8% in e33, 1 to 12% in d33f and 0 to 5% in ε33."], "phases": {"wurtzite": {"static_permittivity_33": {"r²SCAN+rVV10": 13.83, "r²SCAN": 13.94, "PBEsol": 14.52, "LDA": 14.12}, "static_permittivity_11": {"r²SCAN+rVV10": 11.97, "r²SCAN": 11.93, "PBEsol": 12.48, "LDA": 12.29}, "optical_permittivity_33": {"r²SCAN+rVV10": 6.31, "r²SCAN": 6.28, "PBEsol": 6.89, "LDA": 6.79}, "optical_permittivity_11": {"r²SCAN+rVV10": 6.24, "r²SCAN": 6.2, "PBEsol": 6.81, "LDA": 6.73}, "e33_C_per_m2": {"r²SCAN+rVV10": 1.0, "r²SCAN": 0.94, "PBEsol": 1.01, "LDA": 1.06}, "e31_C_per_m2": {"r²SCAN+rVV10": -0.77, "r²SCAN": -0.72, "PBEsol": -0.72, "LDA": -0.78}, "e15_C_per_m2": {"r²SCAN+rVV10": -0.59, "r²SCAN": -0.55, "PBEsol": -0.54, "LDA": -0.58}, "d33f_pm_per_V": {"r²SCAN+rVV10": 3.96, "r²SCAN": 3.78, "PBEsol": 4.24, "LDA": 4.15}, "e31f_C_per_m2": {"r²SCAN+rVV10": -1.26, "r²SCAN": -1.17, "PBEsol": -1.22, "LDA": -1.31}, "thickness_coupling_kt2_percent": {"r²SCAN+rVV10": 3.1, "r²SCAN": 2.8, "PBEsol": 3.2, "LDA": 3.4}, "C33_GPa": {"r²SCAN+rVV10": 253, "r²SCAN": 249, "PBEsol": 239, "LDA": 255}, "C11_GPa": {"r²SCAN+rVV10": 225, "r²SCAN": 227, "PBEsol": 218, "LDA": 226}, "C12_GPa": {"r²SCAN+rVV10": 125, "r²SCAN": 124, "PBEsol": 121, "LDA": 127}, "C13_GPa": {"r²SCAN+rVV10": 124, "r²SCAN": 119, "PBEsol": 118, "LDA": 128}, "C44_GPa": {"r²SCAN+rVV10": 43, "r²SCAN": 45, "PBEsol": 42, "LDA": 43}, "sound_speed_along_c_km_per_s": {"r²SCAN+rVV10": 6.06, "r²SCAN": 6.03, "PBEsol": 5.89, "LDA": 6.01}, "gap_eV": {"r²SCAN+rVV10": 2.14, "r²SCAN": 2.16, "PBEsol": 1.72, "LDA": 1.86, "HSE06": 2.94}, "lattice_constants_A": {"r²SCAN+rVV10": [3.336, 5.465], "r²SCAN": [3.345, 5.479], "PBEsol": [3.337, 5.46], "LDA": [3.306, 5.412]}, "what_explains_them_in_r²SCAN+rVV10": {"c_over_a": 1.638, "mean_u": 0.378, "least_and_most_buckling_of_a_column_A": [0.39, 0.85], "volume_per_cation_site_A3": 26.34, "density_g_per_cm3": 7.118, "by_element": {"Ga": {"coordination": 4.0, "bond_A": 1.962, "bader_charge_e": 1.62, "born_charge_11_33_e": [2.7, 2.81], "shift_against_N_pm_per_MV_per_cm": 0.29, "shift_against_N_pm_per_percent_of_strain": 0.46}, "Gd": {"coordination": 4.0, "bond_A": 2.25, "bader_charge_e": 1.87, "born_charge_11_33_e": [3.26, 3.4], "shift_against_N_pm_per_MV_per_cm": 0.48, "shift_against_N_pm_per_percent_of_strain": 2.2}, "N": {"coordination": 3.5, "bond_A": 2.008, "bader_charge_e": -1.7, "born_charge_11_33_e": [-2.89, -3.01]}}, "mean_stress_in_the_plane_GPa": -4.5, "effective_polar_frequency_11_33_per_cm": [475, 431], "ions'_part_of_the_permittivity_33": {"linear": 7.52, "between fields of ±1 MV/cm": 7.52}, "with_the_ions_clamped": {"e33_C_per_m2": -0.98, "C33_GPa": 352}, "ions'_part_of_e33_C_per_m2": {"linear": 1.98, "between strains of ±0.5%": 1.98}}}}, "changes": {"from": "GaN with Gd on 33.3% of the cation sites, as a (0001) film at 0% biaxial strain", "the wurtzite phase's static permittivity along c": {"r²SCAN+rVV10": -1.17, "r²SCAN": -1.21, "PBEsol": -1.27, "LDA": -1.18, "methods_agree_on_the_sign": "yes"}, "the wurtzite phase's e33, in C/m²": {"r²SCAN+rVV10": -0.59, "r²SCAN": -0.58, "PBEsol": -0.61, "LDA": -0.63, "methods_agree_on_the_sign": "yes"}, "the wurtzite phase's d33 with its plane clamped, in pm/V": {"r²SCAN+rVV10": -3.12, "r²SCAN": -3.05, "PBEsol": -3.48, "LDA": -3.41, "methods_agree_on_the_sign": "yes"}, "the wurtzite phase's thickness coupling kt², in %": {"r²SCAN+rVV10": -4.7, "r²SCAN": -4.4, "PBEsol": -5.0, "LDA": -5.2, "methods_agree_on_the_sign": "yes"}, "the wurtzite phase's C33, in GPa": {"r²SCAN+rVV10": 29, "r²SCAN": 27, "PBEsol": 29, "LDA": 31, "methods_agree_on_the_sign": "yes"}}, "r²SCAN+rVV10_structure_of_the_wurtzite_phase": {"cell_A": [[10.008, 0.0, 0.0], [0.0, 11.557, 0.0], [0.0, 0.0, 10.931]], "fractional_positions": {"Ga": "0.9984 0.0152 0.9916; 0.1684 0.2413 0.9978; 0.9983 0.1568 0.2430; 0.9943 0.0126 0.5016; 0.1486 0.2573 0.5016; 0.9923 0.1709 0.7472; 0.1625 0.4130 0.7505; 0.9924 0.6715 0.2683; 0.1585 0.9297 0.2640; 0.9892 0.4964 0.5169; 0.9908 0.6689 0.7440; 0.1559 0.9187 0.7487; 0.3340 0.1708 0.2620; 0.5089 0.4069 0.2561; 0.5183 0.2509 0.4905; 0.3296 0.4938 0.0120; 0.4959 0.7455 0.9922; 0.5201 0.9235 0.2591; 0.5178 0.7495 0.5045; 0.5084 0.9094 0.7377; 0.8290 0.2446 0.9863; 0.6774 0.1584 0.2622; 0.6829 0.9950 0.4991; 0.8347 0.2485 0.5052; 0.6751 0.1603 0.7352; 0.8309 0.4128 0.7433; 0.6496 0.5001 0.9936; 0.8462 0.9210 0.2585; 0.6837 0.5026 0.5065; 0.8323 0.7522 0.5102; 0.6719 0.6694 0.7383; 0.8414 0.9236 0.7406", "Gd": "0.1532 0.4037 0.2465; 0.9875 0.4874 0.9799; 0.1279 0.7613 0.0224; 0.1606 0.7568 0.4908; 0.3341 0.9891 0.0171; 0.5088 0.2562 0.0166; 0.3498 0.0087 0.4800; 0.3258 0.1597 0.7416; 0.5146 0.4124 0.7483; 0.3477 0.6724 0.2319; 0.3403 0.4893 0.4919; 0.3341 0.6738 0.7687; 0.6695 0.0000 0.9976; 0.8232 0.4089 0.2559; 0.8092 0.7541 0.9865; 0.6757 0.6747 0.2566", "N": "0.0021 0.9999 0.1807; 0.1670 0.2192 0.1774; 0.9926 0.1711 0.4303; 0.1380 0.4162 0.4490; 0.0000 0.0103 0.6828; 0.1405 0.2582 0.6806; 0.9994 0.1763 0.9310; 0.1844 0.4011 0.9381; 0.9883 0.5240 0.1832; 0.1530 0.7632 0.2360; 0.9741 0.6528 0.4465; 0.1484 0.9431 0.4364; 0.9972 0.4994 0.7029; 0.1462 0.7573 0.7017; 0.9808 0.6639 0.9176; 0.1494 0.9329 0.9274; 0.3428 0.0016 0.2349; 0.5095 0.2394 0.2225; 0.3291 0.2058 0.4408; 0.5401 0.4102 0.4340; 0.3318 0.9718 0.6873; 0.5174 0.2321 0.6671; 0.3303 0.1660 0.9461; 0.4859 0.4306 0.9471; 0.3465 0.4768 0.1970; 0.5206 0.7833 0.1631; 0.3595 0.6763 0.4409; 0.5377 0.9031 0.4337; 0.3194 0.4932 0.6955; 0.5196 0.7524 0.6790; 0.3216 0.6635 0.9880; 0.5014 0.8948 0.9137; 0.6813 0.0019 0.2082; 0.8349 0.2292 0.1712; 0.6785 0.1600 0.4417; 0.8362 0.4109 0.4624; 0.6735 0.9969 0.6819; 0.8332 0.2489 0.6849; 0.6753 0.1711 0.9124; 0.7944 0.4025 0.9242; 0.6476 0.4968 0.1722; 0.8578 0.7665 0.1909; 0.6771 0.6647 0.4596; 0.8449 0.9154 0.4430; 0.6911 0.5123 0.6812; 0.8338 0.7580 0.6917; 0.6334 0.6509 0.9166; 0.8528 0.9319 0.9179"}}, "run_times": ["one phase's search with PET-MAD, and its r²SCAN+rVV10 relaxations in our DFT code, 2 runs (96 atoms): 214 to 396 s each on 4 vCPUs (AMD EPYC).", "one phase's r²SCAN+rVV10 relaxations in our DFT code as a clamped film, with starts and steps from PET-MAD (96 atoms): 114 s on 8 vCPUs (Intel Xeon).", "r²SCAN+rVV10 relaxations and responses to fields and strains, for 1 phase, in our DFT code (96 atoms): 3,257 s on 16 vCPUs (AMD EPYC).", "the phases relaxed again in r²SCAN, in our DFT code, with steps from PET-MAD (96 atoms): 285 s on 8 vCPUs (Intel Xeon).", "r²SCAN relaxations and responses to fields and strains, for 1 phase, in our DFT code (96 atoms): 6,525 s on 16 vCPUs (Intel Xeon Platinum 8488C).", "the phases relaxed again in PBEsol, in our DFT code, with steps from PET-MAD (96 atoms): 79 s on 8 vCPUs (Intel Xeon).", "PBEsol relaxations and responses to fields and strains, for 1 phase, in our DFT code (96 atoms): 4,084 s on 16 vCPUs (Intel Xeon).", "the phases relaxed again in LDA, in our DFT code, with steps from PET-MAD (96 atoms): 135 s on 8 vCPUs (Intel Xeon).", "LDA relaxations and responses to fields and strains, for 1 phase, in our DFT code (96 atoms): 2,619 s on 16 vCPUs (AMD EPYC).", "HSE06 single points in our DFT code, with a search for lower electronic states (96 atoms): 412 s on 16 vCPUs (Intel Xeon)."]}